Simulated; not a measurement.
{"formula": "ZrTi2N4", "space_group": "Cmcm", "property": "surface energy and work function", "of": {"face": "(1 0 0)", "termination": "ZrTi2N4, with ZrTi2N4 at 1.49 Å beneath it as cut"}, "method": {"name": "r²SCAN on a slab", "program": "dft", "known_error": "In our r²SCAN tests, work functions were 0.2 eV too low on average and up to 0.7 (37 faces of 16 crystals), and five elements' mean surface energies within 21% of measurement; compounds' are untested."}, "notes": ["The surface stress is rough: in our test on one face of a metal, it went from 0.8 to 1.9 N/m with the mesh and the thickness.", "The cut breaks 16.4 Ti–N (2.05 to 2.09 Å) and 12.3 Zr–N (2.14 to 2.30 Å) bonds per nm², for the two new faces together.", "The slab is bare and stoichiometric. A learned potential (PET-OMat) chose its cut and starting positions, from which r²SCAN relaxed it. A reconstruction may have been missed, and no other thickness was tried."], "caution": "Some of these results are doubtful; see the notes after them.", "structure": {"cell": {"a": 2.979, "b": 9.775, "c": 9.973}, "sites": [["Zr", "4c", 0, 0.1143, 0.25], ["Ti", "8f", 0, 0.3679, 0.0696], ["N", "4a", 0, 0, 0], ["N", "4c", 0, 0.4573, 0.25], ["N", "8f", 0, 0.2681, 0.6177]], "relaxed_in": "r²SCAN", "starting_structure": "a calculated one from the Alexandria database", "slab": {"atoms": 98, "thickness_A": 10.4, "surface_cell": {"a": 9.78, "b": 9.97, "gamma": 90.0}}}, "values": {"surface_energy_J_per_m2": 2.52, "work_function_eV": 5.09, "tensile_surface_stress_averaged_over_directions_N_per_m": 0.1, "outer_atoms_move_out_from_slab_middle_A": {"N": {"least": -0.14, "greatest": 0.66}, "Zr": 0.0, "Ti": -0.21}}, "ground_state": {"method": "r²SCAN", "program": "dft", "energy_above_hull_meV_per_atom": 12, "magnetic_order": "none"}, "notes_on_the_results": {"notes": ["Relaxing forms new Zr–N bonds of 2.06 Å in place of severed ones.", "It moves N atoms by up to 1.5 Å, so the values are of a face that has rearranged, and may no longer end as it was cut.", "The remaining notes are on the crystal's structure and ground state.", "The ground state's bands, in r²SCAN, touch or overlap only slightly, and that functional can close a real gap."]}, "run_times": {"this_property": ["The learned potential PET-OMat, first guess at the structure, which DFT may not use (14 atoms): 8 s on 4 vCPUs (Intel Xeon).", "The learned potential PET-OMat, screening and relaxations of candidate slabs, 3 runs (at most 112 atoms): from 70 s (1 face) to 6.6 min (13 faces) on 16 vCPUs, summing to 9.0 min.", "r²SCAN relaxation in a fixed cell (70 atoms, 24 k-points, cell with vacuum, 6 steps): 5 s on one H100 GPU.", "r²SCAN single point (70 atoms, 54 k-points, cell with vacuum): 4 s on one H100 GPU.", "r²SCAN single point (14 atoms, 1,620 k-points): 90 s on 4 vCPUs (Intel Xeon Platinum 8488C).", "r²SCAN single point (28 atoms, 798 k-points): 25 s on 16 vCPUs (AMD EPYC).", "r²SCAN relaxation in a fixed cell, 2 runs (cell with vacuum): 90 s (56 atoms, 52 k-points, 7 steps) and 94 s (98 atoms, 16 k-points, 6 steps) on 16 vCPUs (AMD EPYC).", "r²SCAN single point, 3 runs: from 63 s (14 atoms, 1,584 k-points) to 96 s (98 atoms, 36 k-points, cell with vacuum) on 16 vCPUs (AMD EPYC), summing to 4.0 min.", "r²SCAN single point with band energies (56 atoms, 114 k-points, bands at 27 k-points, cell with vacuum): 2.0 min on 16 vCPUs (AMD EPYC).", "Together these used 5.0 vCPU-hours and 9 s of an H100.", "These runs were for 3 cuts of its faces together."]}}